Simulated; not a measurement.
{"formula": "Sc2TiCo2", "space_group": "C2/c", "property": "relaxed structure and formation energy", "method": {"name": "r²SCAN", "program": "dft", "known_error": "On magnetic metals in our tests, it missed measured formation enthalpies by 0.08 eV per atom and volumes by 2% on average. Its competing phases and elements may have used any of our builds. Put on one zero, their energies agreed within 0.13 meV per atom in nine of ten, but about one magnetic run in fifty ended in another state."}, "notes": ["A learned potential took the relaxation's first steps, and DFT finished it. No distortion of lower symmetry was looked for, except any that an order of spins or orbitals brings, so the crystal may be unstable against one.", "The hull is built from a list of measured and predicted phases of these elements, in the same method. Most of those were relaxed by a learned potential and then loosely by DFT, which in a few left the potential's cell as it was.", "In our tests the cohesive energies of 22 transition metals missed by 0.4 eV per atom on average, and a compound carries its elements' errors in proportion.", "The states at the Fermi level are averaged over about 0.1 eV.", "The formation energy is relative to hcp Sc (ferromagnetic in r²SCAN, unlike the real metal; the moments lower that metal by about 40 meV per Sc atom), ω-Ti (lower in r²SCAN than its usual form) and ferromagnetic fcc Co (lower in r²SCAN than its usual form).", "r²SCAN puts the magnetic metals Cr, Fe and Co too low in energy beside many of their compounds, so one that has been made can seem unstable, most of all where that element is among its competing phases. In our tests, the formation energies of CoSb, Co₂P, Zr₂Co, HfCo₂, FeGe, FeSi and Cr₃Si lay about 0.1 to 0.2 eV per atom above measured ones, but those of Pt's alloys with Cr or Fe (CrPt₃, FePt, FePt₃ and Fe₃Pt) lay about as far below."], "caution": "Some of these results are doubtful; see the notes after them.", "structure": {"cell": {"a": 9.123, "b": 5.215, "c": 7.107, "beta": 102.73}, "sites": [["Sc", "8f", 0.1468, 0.136, 0.1458], ["Ti", "4e", 0, 0.6106, 0.25], ["Co", "8f", 0.1407, 0.3519, 0.4995]], "relaxed_in": "r²SCAN", "before_relaxation": {"source": "a calculated one from the Alexandria database", "space_group": "C2/c", "cell": {"a": 9.16, "b": 5.233, "c": 7.13, "beta": 103.13}, "sites": [["Sc", "8f", 0.1472, 0.1386, 0.147], ["Ti", "4e", 0, 0.6213, 0.25], ["Co", "8f", 0.14, 0.3548, 0.4994]]}}, "values": {"formation_energy_eV_per_atom": -0.181, "energy_above_hull_meV_per_atom": 120, "cohesive_energy_eV_per_atom": 4.62, "band_gap_eV": 0.0, "states_at_fermi_level_per_eV_per_atom": 0.88, "unenhanced_sommerfeld_coefficient_mJ_per_K2_per_mol_of_atoms": 2.06, "density_g_per_cm3": 5.15, "volume_Å3_per_atom": 16.49, "magnetic_order": "antiferromagnetic", "kind_of_order_is_decided_in_this_method": false, "net_moment_μB_per_formula_unit": 0.0, "dimensions_of_bonding": 3, "is_polar": false, "nearest_neighbours_Å": {"Co–Co": 2.26, "Ti–Co": 2.37, "Sc–Co": 2.74}, "neighbours": {"Sc": "6 Co at 2.74 to 2.86 Å, 4 Ti at 2.98 to 3.21 Å and 5 Sc at 3.31 to 3.36 Å", "Ti": "4 Co (2 at 2.37 and 2 at 2.42 Å) and 8 Sc at 2.98 to 3.21 Å [distorted icosahedron]", "Co": "1 Co at 2.26 Å, 2 Ti at 2.37 and 2.42 Å and 6 Sc at 2.74 to 2.86 Å"}, "shortest_distances_of_other_pairs_Å": {"Ti–Ti": 3.74}, "lowest_mixture_of_other_formulas": [{"formula": "ScTiCo2", "space_group": "P4/mmm", "share_of_atoms": 0.8, "formation_energy_eV_per_atom": -0.377, "structure_is_from": "OQMD"}, {"formula": "Sc", "share_of_atoms": 0.2}], "energy_above_that_mixture_meV_per_atom": 120}, "notes_on_the_results": {"notes": ["Another structure of this formula, one from Alexandria in space group Immm, lies 4 meV per atom above the crystal, which counts as a tie, and has nearly the same volume.", "The magnetic order is undecided, since the lowest states are too close to rank with confidence. DFT often gives a metal weak moments that the real one lacks, so this one's may not be real."]}, "run_times": {"relaxation_and_ground_state": ["The learned potential PET-OMat, first guess at the structure, which DFT may not use (10 atoms): 8 s on 4 vCPUs (AMD EPYC).", "r²SCAN single point, 2 runs (10 atoms): 17 s (300 k-points, light settings) and 47 s (72 k-points, spin-polarised) on 4 vCPUs (AMD EPYC).", "r²SCAN single point, 11 runs: from 15 s (10 atoms, 576 k-points) to 69 s (10 atoms, 576 k-points, spin-polarised) on 16 vCPUs (AMD EPYC), summing to 6.6 min.", "r²SCAN relaxation, 2 runs (10 atoms, 240 k-points, spin-polarised, 6 steps): 56 to 60 s each on 16 vCPUs (AMD EPYC).", "r²SCAN single point with band energies, 2 runs (10 atoms, 576 k-points, bands at 337 k-points, spin-polarised): 75 to 80 s each on 16 vCPUs (AMD EPYC).", "Together these used 3.0 vCPU-hours."]}}